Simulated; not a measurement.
{"formula": "CoNiCuGa", "space_group": "F-43m", "property": "Bader charges", "method": {"name": "r²SCAN, with Bader's analysis of the density", "program": "our DFT code", "known_error": "In our tests on over 100 crystals, our DFT code's and VASP's mean charges of an element differed by 0.01 e in the median, and by about 0.3 e at most, in perchlorates, where our DFT code's match a calculation with all the electrons."}, "notes": ["A Bader charge is not an oxidation state: in a salt it's usually smaller, and in an alloy it also counts how the atoms share the space.", "Our own script averages the atoms' charges, and gives any maximum of the density on a bond between two like atoms of a non-metal or metalloid to those atoms.", "Electrons between the atoms, as in an electride, count as an atom's unless the density has a maximum there.", "The remaining notes are on the crystal's structure and ground state.", "r²SCAN puts the magnetic metals Cr, Fe and Co too low in energy beside many of their compounds, so one that has been made can seem unstable, most of all where that element is among its competing phases.", "r²SCAN can give a metal moments that are too large, or that the real one lacks, and can choose the wrong order."], "values": {"mean_charges_e": {"Co": 0.02, "Ni": -0.26, "Cu": -0.03, "Ga": 0.28}, "mean_basin_volumes_Å3": {"Co": 11.4, "Ni": 11.9, "Cu": 11.1, "Ga": 11.8}}, "structure": {"cell": {"a": 5.698}, "sites": [["Co", "4a", 0, 0, 0], ["Ni", "4b", 0.5, 0.5, 0.5], ["Cu", "4c", 0.25, 0.25, 0.25], ["Ga", "4d", 0.75, 0.75, 0.75]], "relaxed_in": "r²SCAN", "starting_structure": "a calculated one from the Alexandria database"}, "ground_state": {"method": "r²SCAN", "program": "our DFT code", "energy_above_hull_meV_per_atom": 86, "magnetic_order": "antiferromagnetic"}, "run_times": {"this_property": ["Our DFT code, r²SCAN single point with Bader charges (8 atoms, 864 k-points, spin-polarised): 2.2 min on 4 vCPUs (Intel Xeon)."]}}